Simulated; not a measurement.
{"series": "Substitutional As at the 90° Shockley partial (double period) in diamond-cubic elements", "what_changes": "the host", "about": "These values are gathered from the members' own records, and the series may have further members that aren't given here. A pair of members is compared in the methods that have both. The methods disagree on it if two put it in opposite orders, each by more than any stated margin, and it's otherwise too close to tell if one is within that margin. Signs are counted likewise. A percentage is null where the mean size is within the margin. Agreement between methods doesn't show that they're right.", "quantities": [{"quantity": "the binding energy at the best place found, with the Fermi level at mid-gap unless a note says otherwise, in eV (positive for attraction)", "methods_and_checks": ["Plane-wave PAW DFT, on periodic arrays of dislocations 1 to 4 nm apart. r²SCAN relaxed the structures, and the other methods are single points. This kind of calculation missed its small check against measurements. In Si, r²SCAN binds neutral O 44% and neutral B 90% more strongly than measured, and neutral Au 53% more weakly, though measurements average over sites. A weaker check of sites, mostly against images of nitride alloys, passed with 9 of 10: in eight cases in GaN, AlN and diamond (four from one experiment) r²SCAN puts the solute on the observed side of the core, as its size alone would, and in GaN it picks the dislocation that gathers more Al, but not the one that gathers more Mg. Binding energies in other hosts, and the charge levels, are unchecked."], "members": [{"member": "diamond", "note": "Its charge is +1 at the core and +1 in the perfect crystal.", "r²SCAN": 2.87, "HSE06": 2.88, "dielectric-dependent r²SCAN hybrid": 2.9}, {"member": "Si", "note": "Its charge is +1 at the core and +1 in the perfect crystal.", "r²SCAN": 0.15, "HSE06": 0.15, "dielectric-dependent r²SCAN hybrid": 0.15}, {"member": "Ge", "note": "Its charge is +1 at the core and +1 in the perfect crystal. Its record lists doubts.", "r²SCAN": 0.22, "HSE06": 0.23, "dielectric-dependent r²SCAN hybrid": 0.22}], "agreement": {"margin": 0.03, "all methods": {"on_each_member's_sign": {"agree": 3, "disagree": 0}, "on_each_pair's_order": {"agree": 3, "disagree": 0}}, "HSE06 against r²SCAN": {"on_each_member's_sign": {"agree": 3, "disagree": 0}, "on_each_pair's_order": {"agree": 3, "disagree": 0}, "mean_difference": 0.00667, "mean_absolute_difference_as_percent_of_the_mean_size": 0.6, "mean_absolute_difference_in_changes_between_members_as_percent_of_their_mean_size": 0.4}, "dielectric-dependent r²SCAN hybrid against r²SCAN": {"on_each_member's_sign": {"agree": 3, "disagree": 0}, "on_each_pair's_order": {"agree": 3, "disagree": 0}, "mean_difference": 0.01, "mean_absolute_difference_as_percent_of_the_mean_size": 0.9, "mean_absolute_difference_in_changes_between_members_as_percent_of_their_mean_size": 1.1}}}]}